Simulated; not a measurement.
{"material": "P4/mmm CoPt(001) on P6₃/mmc NiAs(10-11)", "family": "joints between two conductors", "design": {"substrate": "NiAs", "film": "CoPt", "fit": 1}, "method": "One abrupt interface between two stoichiometric slabs in vacuum, at 0 K, with the film strained to the substrate. Indices are on the axes of each space group's standard setting. Each crystal was relaxed beforehand in r²SCAN+rVV10 in VASP. The learned potential PET-MAD ranked its faces and endings, and with D3 chose the arrangement, and but for magnetic metals and some other magnets set the film's thinning and inner displacements and each slab's far face, which DFT holds as they are. r²SCAN+rVV10 in our DFT code (PAW, 480 eV, dipole correction) relaxed up to 6 Å on each side of the interface, and the same atoms of each slab alone, for up to three pairs of endings. The values are those of the pair with the highest work of separation less the cost of its two cuts, which is the potential's less what the bare slabs gain in DFT.", "check_against_measurements": {"summary": "The works were compared with published values for 30 pairs. The 6 pairs of solid elements, whose values rest on estimated surface energies, were 0.27 J/m² off (root mean square), but the 24 of a metal on a carbide, nitride or boride, mostly measured as liquid drops and then raised by 28% (the median by which the solid metals' calculated surface energies exceed their liquids' measured surface tensions), were 1.3 J/m² too high on average, and their differences hardly beat predicting none (1.15 against 1.26 J/m²). The work functions of 41 faces, nearly all of elements, were 0.31 eV off, and 0.11 eV too low on average. Works between other compounds, and the distance, are unchecked. About a fifth of the library was added after this comparison: most of its magnets, ordered alloys and semimetals, every crystal of over 24 atoms, and those with Pr, Nd or a noble gas.", "properties": {"work of separation": {"bar": "missed, with an error in a change of 1.18 J/m², against a bar of 0.45 and 1.44 for predicting no change", "least_change_taken_as_resolved": "1.45 J/m²"}, "contact potential": {"bar": "missed, with an error in a change of 0.41 eV, against a bar of 0.30 and 0.82 for predicting no change", "least_change_taken_as_resolved": "0.45 eV"}}}, "warnings": ["Nothing tests how far the two crystals would react in time, or whether this interface could be grown. Other faces, endings or oxygen contents can give very different values."], "substrate": {"formula": "NiAs", "space_group": "P6_3/mmc", "lattice_lengths_A": [3.593, 3.593, 4.999], "face": "(10-11)", "cells_in_the_ending": 1, "outer_planes_before_relaxing": "Ni, NiAs at 1.2 Å, As at 1.5 Å, Ni at 2.6 Å", "on_the_relaxed_bare_face": "each element's outermost atom lies at a depth of 0.0 Å for Ni and 0.4 Å for As", "bare_work_function_eV": 4.69}, "film": {"formula": "CoPt", "space_group": "P4/mmm", "lattice_lengths_A": [2.672, 2.672, 3.711], "face": "(001)", "cells_in_the_ending": 1, "outer_planes_before_relaxing": "Co, Pt at 1.9 Å", "on_the_relaxed_bare_face": "each element's outermost atom lies at a depth of 0.0 Å for Co and 1.8 Å for Pt", "note": "The lattice lengths are the unstrained crystal's, and the bare levels the strained film's.", "bare_work_function_eV": 4.53}, "fit": "3 cells of CoPt(001) on 1 of NiAs(10-11), with [110] along [1-210], in 21.2 Å² and 44 atoms; the film is strained by +3.9% and −4.9% in the plane and +0.5% along its normal", "values": {"work_of_separation_J_per_m2": 3.56, "shortest_distance_across_A": 2.29, "contact_potential_eV": -0.16}, "standard_errors": {"work_of_separation_J_per_m2": 0.05, "contact_potential_eV": 0.18, "shortest_distance_across_A": 0.03}, "definitions": {"work_of_separation_J_per_m2": "The energy to part the interface into two relaxed slabs, with the film still strained.", "shortest_distance_across_A": "The shortest distance between an atom of the substrate and one of the film.", "contact_potential_eV": "The film's work function less the substrate's, on the bare faces that join.", "standard_errors": "Rough allowances for tied endings, a field in a slab, charge in r²SCAN's bands or a semimetal's gap on the k-mesh. They aren't statistical, and leave out the method's own error."}, "search": ["the learned potential PET-MAD, with D3's dispersion, relaxed 32 placings of 4 pairs of endings, and has a work of separation of 4.19 J/m² for this one", "NiAs ends, before relaxing and in one cell of its face, in Ni, NiAs at 1.2 Å, As at 1.5 Å, Ni at 2.6 Å", "CoPt ends, before relaxing and in one cell of its face, in Co, Pt at 1.9 Å", "the potential has no spin, and was given Ni in place of Co", "in the search, ferromagnetic CoPt kept its bulk's structure throughout"], "other_endings": ["in the same DFT with NiAs ending in NiAs, As at 0.4 Å, Ni at 1.5 Å, NiAs at 2.8 Å, which ranks 0.09 J/m² behind: contact potential −0.52 eV and work of separation 3.46 J/m², with a bare work function of 5.05 eV for NiAs and Co–As nearest across (its joined cell's furthest atom, of Ni, moved 0.19 Å)", "in the same DFT with CoPt ending in Pt, Co at 1.9 Å, which ranks 0.29 J/m² behind: contact potential +0.59 eV and work of separation 3.23 J/m², with a bare work function of 5.28 eV for CoPt and Pt–As nearest across (its joined cell's furthest atom, of Ni, moved 0.37 Å)", "another pair of endings ties with the first, in this ranking or in the potential's alone, so its values could have come first"], "bonding": "shortest distance across 2.29 Å (Co–As, the film's atom first); contacts within 1.17 times their covalent radii and 0.7 Å of both atoms' shortest: Co–As 4.7 per nm² at 2.29 Å, Co–Ni 23.6 per nm² at 2.40–2.60 Å", "structure": {"cell_A": [[3.593, 0.0, 0.0], [-1.797, 5.889, 0.0], [0.0, 0.0, 40.32]], "symbols": "As Ni As Ni As Ni As Ni As Ni As Ni As Ni As Ni As Ni As Ni Pt Co Pt Co Pt Co Pt Co Pt Co Pt Co Pt Co Pt Co Pt Co Pt Co Pt Co Pt Co", "substrate_atoms": 20, "positions_from_the_learned_potential_A": [[-0.0, 0.07, 7.03], [1.79, 1.6, 7.48], [-0.0, 3.06, 7.42], [-0.0, 5.23, 8.53], [1.8, 1.44, 9.74], [0.0, 3.06, 9.87], [1.8, 4.72, 10.03], [-0.0, 0.96, 11.25], [0.0, 3.11, 12.29], [1.8, 4.72, 12.51], [1.8, 0.44, 12.73], [1.8, 2.62, 13.82], [1.8, 4.77, 14.92], [1.8, 0.49, 15.13], [0.0, 2.11, 15.32], [-0.0, 4.26, 16.46], [1.8, 0.54, 17.54], [0.01, 2.12, 17.69], [1.8, 3.57, 18.05], [1.8, 5.78, 18.74], [0.01, 3.87, 33.29], [1.8, 3.87, 31.43], [0.01, 3.87, 29.56], [1.8, 3.87, 27.7], [0.01, 3.87, 25.83], [1.8, 3.87, 23.96], [0.01, 3.87, 22.1], [1.8, 3.87, 20.23], [1.8, 1.91, 33.29], [0.01, 1.91, 31.43], [1.8, 1.91, 29.56], [0.01, 1.91, 27.7], [1.8, 1.91, 25.83], [0.01, 1.91, 23.96], [1.8, 1.91, 22.1], [0.01, 1.91, 20.23], [1.8, 5.83, 33.29], [0.01, 5.83, 31.43], [1.8, 5.83, 29.56], [0.01, 5.83, 27.7], [1.8, 5.83, 25.83], [0.01, 5.83, 23.96], [1.8, 5.83, 22.1], [0.01, 5.83, 20.23]], "relaxed_positions_A": [[-0.0, 0.07, 7.03], [1.79, 1.6, 7.48], [-0.0, 3.06, 7.42], [-0.0, 5.23, 8.53], [1.8, 1.44, 9.74], [0.0, 3.06, 9.87], [1.8, 4.72, 10.03], [-0.0, 0.96, 11.25], [0.0, 3.11, 12.29], [1.8, 4.72, 12.51], [1.8, 0.44, 12.73], [1.8, 2.6, 13.81], [1.8, 4.73, 14.95], [1.8, 0.44, 15.1], [0.0, 2.1, 15.31], [-0.0, 4.24, 16.51], [1.8, 0.52, 17.52], [0.01, 2.07, 17.66], [1.8, 3.49, 18.14], [1.8, 5.75, 18.74], [0.01, 3.88, 33.38], [1.8, 3.88, 31.51], [0.01, 3.88, 29.64], [1.8, 3.88, 27.78], [0.01, 3.88, 25.91], [1.8, 3.88, 24.05], [0.01, 3.88, 22.19], [1.8, 3.91, 20.39], [1.8, 1.92, 33.38], [0.01, 1.92, 31.51], [1.8, 1.92, 29.64], [0.01, 1.92, 27.78], [1.8, 1.92, 25.91], [0.01, 1.91, 24.02], [1.8, 1.92, 22.1], [0.01, 2.0, 20.2], [1.8, 5.84, 33.38], [0.01, 5.84, 31.51], [1.8, 5.84, 29.64], [0.01, 5.84, 27.78], [1.8, 5.84, 25.91], [0.01, 5.86, 24.04], [1.8, 5.85, 22.17], [0.01, 5.81, 20.32]], "largest_force_eV_per_A": 0.035}, "run_times": ["structure search with the learned potential PET-MAD and D3 (44 atoms): 79 s on 16 vCPUs (AMD EPYC).", "r²SCAN+rVV10 relaxation of a slab in our DFT code, 7 runs (20 to 44 atoms): 55 to 775 s each on 16 vCPUs (AMD EPYC, Intel Xeon).", "r²SCAN+rVV10 single point of a slab in our DFT code, 7 runs (20 to 44 atoms): 32 to 336 s each on 16 vCPUs (AMD EPYC, Intel Xeon)."]}